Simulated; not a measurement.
{"formula": "Ca3Al3SbSi2O14", "space_group": "P321", "property": "lattice thermal conductivity", "of": {"temperature_K": 300}, "method": {"name": "the phonons' Boltzmann equation with three-phonon, four-phonon and isotope scattering, and wave-like tunnelling between branches, on forces from r²SCAN", "program": "The DFT code, phono3py 4.13 and FourPhonon 1.3, with our own scripts for the force constants", "known_error": "In our test of r²SCAN near 300 K on 44 crystals that are bonded in three dimensions, it lay typically 13% above single crystals' measured values and 50% above polycrystals', and one in ten was off by a factor of 2."}, "notes": ["The crystal is taken as perfectly ordered, and any mixing of its elements on one kind of site, as in a solid solution, would usually lower the conductivity, and greatly if their masses differ widely.", "The conductivity is a mean over directions, for the perfect lattice as it is at 0 K, whether or not that survives to this temperature.", "The force constants were fitted to the forces in 62 randomly displaced supercells, with Born charges found by perturbation theory with r²SCAN.", "The strongest bonds set the cubic forces' share, which says little of a loosely held atom.", "The carriers' medians are weighted by the heat that each mode carries, and that of the free path needn't be the product of the other two. These medians follow whichever modes still carry the heat, so more scattering can raise them.", "Branches are counted from the lowest at each wavevector.", "The phonons' mesh has 225 wavevectors, and a listed mode's share of the heat is that of all its equivalent wavevectors together. The modes nearest Γ also stand for the longer waves that the mesh misses, so their shares, and those of the lowest frequencies, depend on the mesh. The four-phonon rates are sampled at random, so the lifetime and share of a mode that is scattered mostly that way can be far off.", "Tunnelling between branches is in the conductivity, and is left out of the shares of the heat and of the medians.", "The grains' walls are taken to scatter every phonon. The values by axis within one grain have the bulk crystal's tunnelling.", "An element's sites are numbered in the order in which the structure lists them.", "Wavevectors q are in the reciprocal axes of the conventional cell.", "The values leave out spin–orbit coupling.", "The remaining notes are on the crystal's structure and ground state.", "The gap in r²SCAN is typically 20 to 30% too narrow, by our tests."], "structure": {"cell": {"a": 8.019, "c": 4.92}, "sites": [["Ca", "3e", 0.4254, 0, 0], ["Al", "3f", 0.7441, 0, 0.5], ["Sb", "1a", 0, 0, 0], ["Si", "2d", "1/3", "2/3", 0.4586], ["O", "2d", "1/3", "2/3", 0.7836], ["O", "6g", 0.0928, 0.227, 0.7608], ["O", "6g", 0.1562, 0.6849, 0.323]], "relaxed_in": "r²SCAN", "starting_structure": "a calculated one from the Materials Cloud three-dimensional crystals database, as copied in the data set Massive Atomic Diversity"}, "values": {"conductivity_W_per_m_K": 1.9, "conductivity_by_axis_W_per_m_K": {"a": 1.7, "b": 1.7, "c": 2.3}, "isotopically_pure_conductivity_W_per_m_K": 1.9, "conductivity_in_100_nm_grains_W_per_m_K": 1.8, "conductivity_by_axis_within_one_100_nm_grain_W_per_m_K": {"a": 1.6, "b": 1.6, "c": 2.2}, "frequency_below_which_heat_is_carried_in_100_nm_grains_cm-1": {"50%": 124, "90%": 506}, "percent_of_heat_by_the_lowest_three_branches_in_100_nm_grains": 34, "lattice_thermal_diffusivity_mm2_per_s": 0.8, "isochoric_heat_capacity_MJ_per_m3_K": 2.38, "heat_carriers": {"median_free_path_nm": 2.0, "median_speed_km_per_s": 2.2, "median_lifetime_ps": 0.97, "percent_of_heat_capacity_that_carries_half_the_heat": 4.6}, "frequency_below_which_heat_is_carried_cm-1": {"50%": 116, "90%": 487}, "percent_of_heat_by_frequency_cm-1": {"0 to 100": 46, "100 to 200": 19, "200 to 300": 13, "300 to 400": 9, "400 to 500": 4, "500 to 600": 2, "600 to 700": 2, "700 to 800": 3, "over 800": 3}, "percent_of_heat_by_branch": {"1": 10, "2": 19, "3": 7, "4": 11, "5": 3, "6": 3, "7 to 69": 48}, "modes_that_carry_the_most_heat": [{"branch": 3, "at": "q = (0, 0, 1/9)", "equivalent_wavevectors": 2, "frequency_cm-1": 59, "speed_km_per_s": 7.0, "lifetime_ps": 4.7, "percent_of_heat": 4.2}, {"branch": 2, "at": "q = (1/5, 0, 0)", "equivalent_wavevectors": 6, "frequency_cm-1": 34, "speed_km_per_s": 3.1, "lifetime_ps": 5.1, "percent_of_heat": 3.4}, {"branch": 2, "at": "q = (1/5, 0, 1/9)", "equivalent_wavevectors": 6, "frequency_cm-1": 47, "speed_km_per_s": 3.6, "lifetime_ps": 4.7, "percent_of_heat": 3.4}, {"branch": 4, "at": "q = (1/5, 0, 0)", "equivalent_wavevectors": 6, "frequency_cm-1": 68, "speed_km_per_s": 5.2, "lifetime_ps": 1.8, "percent_of_heat": 3.3}, {"branch": 4, "at": "q = (1/5, 0, 1/9)", "equivalent_wavevectors": 6, "frequency_cm-1": 88, "speed_km_per_s": 5.4, "lifetime_ps": 1.6, "percent_of_heat": 2.6}, {"branch": 2, "at": "q = (0, 1/5, 1/9)", "equivalent_wavevectors": 6, "frequency_cm-1": 44, "speed_km_per_s": 3.0, "lifetime_ps": 4.3, "percent_of_heat": 2.2}, {"branch": 4, "at": "q = (0, 1/5, 1/9)", "equivalent_wavevectors": 6, "frequency_cm-1": 82, "speed_km_per_s": 5.2, "lifetime_ps": 1.4, "percent_of_heat": 2.1}, {"branch": 2, "at": "q = (0, 0, 1/9)", "equivalent_wavevectors": 2, "frequency_cm-1": 28, "speed_km_per_s": 3.8, "lifetime_ps": 8.2, "percent_of_heat": 2.1}], "heat_capacity_weighted_anharmonic_linewidth_percent_of_frequency": 3.8, "cubic_forces_at_classical_thermal_displacements_percent_of_harmonic": 14, "four_phonon_percent_of_heat_carrying_phonons_scattering": 21, "tunnelling_percent_of_conductivity": 40}, "ground_state": {"method": "r²SCAN", "program": "dft", "energy_above_hull_meV_per_atom": 3, "magnetic_order": "none"}, "notes_on_the_results": {"notes": ["The conductivity would be 21% higher without four-phonon scattering, and unchanged in the relaxation-time approximation.", "Our own correction for the longest sound waves, which phono3py's mesh samples poorly, gives 7% of the conductivity.", "Tunnelling isn't calculated again for the mean values without four-phonon scattering, with one isotope of each element and in grains, but is held at 0.76 W/(m K).", "By the fitted force constants, the lowest optical mode at Γ is 58 cm⁻¹, with 79% of its kinetic energy on O (76% on O3) and 16% on Ca; and the lowest mode of the waves that double the cell, at M, is 62 cm⁻¹, with 35% of its kinetic energy on O (19% on O2 and 14% on O3), 28% on Ca, 22% on Sb and 11% on Al.", "A separate calculation of its harmonic spectrum, by frozen waves, found no imaginary mode at its own wavevectors."]}, "run_times": {"this_property": ["Drawing of randomly displaced supercells: 2 s on 4 vCPUs (Intel Xeon).", "r²SCAN single point, 56 runs: from 8 s (115 atoms, 2 k-points) to 26 s (115 atoms, 2×2×2 k-mesh) on 16 vCPUs (AMD EPYC), summing to 12 min.", "r²SCAN single point, 10 runs: from 16 s (69 atoms, 4 k-points) to 39 s (92 atoms, 2 k-points) on 4 vCPUs (AMD EPYC), summing to 4.9 min.", "r²SCAN DFPT permittivity and Born charges with their ground state (23 atoms, 36 k-points, further k-points of its own for the field's response): 18 s on 16 vCPUs (AMD EPYC).", "phono3py and FourPhonon, phonon Boltzmann transport with three-phonon scattering and randomly sampled four-phonon processes, after a fit of force constants to given forces (23 atoms, 225 three-phonon q-points): 3.6 min on 16 vCPUs (AMD EPYC).", "Together these used 4.5 vCPU-hours."]}}